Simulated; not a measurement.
{"fragment": "Al(C2H5)3", "formula": "AlC6H15", "covered_by": "I*, 9 in the cell, or 6.6 a nm²", "face": "γ-TiAl(110)", "about": "Part of a network of reactions for the thermal atomic layer deposition of TiAl on itself. The slab was cut from the crystal at rev-vdW-DF2's lattice (a = 2.808, c = 4.064 Å), and is 8.4 Å thick, with its lowest 57% of atoms held and Al outermost. Its indices are those of the usual four-atom cell, whose a is √2 times that one. In rev-vdW-DF2 it had the lowest surface energy, by only 1 to 3%, of 8 endings of 5 low-index faces that aren't polar, each in its smallest cell, at chemical potentials midway between those of the film's equilibria with its two neighbouring solids. In rev-vdW-DF2's tests of this slab with Cl, CO and an adatom, a finer k-mesh than the energies' moved an energy of adsorption by up to 0.02 eV (1.3%), a wider cell (where the site was the same) by 0.02 eV (1.4%), and more held layers by 0.09 eV (6.0%), where the percentages are of those energies' mean size. The film is taken to be this form of the crystal, though it may grow in another, or be amorphous. The clean slab has no moment in rev-vdW-DF2, but r²SCAN+rVV10 has a magnetic state that is 5 meV an atom lower, which isn't used.", "method": "Plane-wave PAW DFT in our DFT code. rev-vdW-DF2 made the structures and vibrations, from starts that learned potentials proposed, and r²SCAN+rVV10, optB88-vdW and RPBE are single points on those structures. optB88-vdW is close kin to rev-vdW-DF2, so their agreement shows little. RPBE has no dispersion, so it binds large fragments too weakly, to the slab and to each other. A star marks what is adsorbed. Energies are electronic, with no zero-point energy unless they say so. PET-MAD ran with D3 dispersion. The slab is Al48Ti36, with its lowest 48 atoms held, in a cell of 1.37 nm² by 30 Å, with a dipole correction. Its k-mesh is 2×2 shifted for structures and 3×3 for energies, which are extrapolated from a Gaussian smearing of 0.2 eV. Each energy had a search for lower electronic states. rev-vdW-DF2's also tested for a magnet, and the other methods have spin only where it found one. In a bond or a structure the slab's atoms are marked (s) and the layer's (l), and z is from the slab's highest atom under the layer alone. Atoms count as bonded within 1.22 times the sum of their covalent radii plus 0.1 Å, and hollows of different stacking aren't told apart. Wavenumbers are with the slab held still, so by the reduced mass the stretch of a bond to one of its atoms is too low, by up to about half where that atom is much the lighter. The layer is held still too, so the stretch of a heavy atom's bond to one of its light atoms can be several times too low. The layer's copies are spectators, and whatever the equation names is added to them. Every structure has that same count, which stay whole on the slab but are arranged anew, and its energy is taken against the layer alone, as its own search arranged it, which needn't be the lowest way. What is added can squeeze the spectators into the rest of a small cell, which can cost more than on a wide face at this coverage. Only a metal atom that is added, bare or in a complex, may bond to spectators, and not if one of its ligands is their like. Any other bond to one counts as another species, and so as another step. Whether such a layer would form, or last at a process's temperature, isn't tested here.", "the_layer_alone_in_rev-vdW-DF2": {"copies_by_their_bonds": {"I to 2 Al": 5, "I to 1 Al": 2, "I to 2 Al and 2 Ti": 1, "I to 1 Al and 2 Ti": 1}, "it_rebuilds_the_face": "It moves atoms of the slab by up to about 1.4 Å."}, "known_errors": ["Against 9 binding energies of H, O and small molecules on Ru, Rh and Ir, derived from measurements, the mean absolute error was 0.33 eV (29% of the mean size) in rev-vdW-DF2, 0.49 (43%) in r²SCAN+rVV10, 0.33 (29%) in optB88-vdW and 0.29 (25%) in RPBE. In rev-vdW-DF2, all of them were too strong. RPBE's error is mostly that of NH₃ and two alkanes, which it binds too weakly or not at all. In rev-vdW-DF2, 7 differences between them of over 0.2 eV (0.61 on average) were 25% off, and 100% had the right sign. So rev-vdW-DF2 missed our pass mark (0.2 eV and 25%, with differences under 50% off and 85% right in sign). Trends between faces are barely tested. No measured case had a halogen, a precursor or a large ligand, or was on Mo or a compound.", "In all 26 whole reactions that were checked against tabulated enthalpies (of metal halides, carbonyls and RuO₄), all four methods put the way from the gaseous precursor to the film too far uphill, by a mean 1.6 to 1.9 eV a molecule (47% to 57% of the mean size). Their spread doesn't show this error, and how it's shared among the steps is unknown.", "That check is of clean faces. Among spectators only two values were checked, water's binding among O on Ru and CO's barrier to burning among O on Rh (with 0.44 of a layer, against the measured 0.5), and the mean absolute error was 0.18 eV (20% of the mean size) in rev-vdW-DF2, 0.33 (37%) in r²SCAN+rVV10, 0.18 (21%) in optB88-vdW and 0.27 (30%) in RPBE. These are too few for a pass.", "A lower arrangement may exist. A fragment that is no step's reactant has seldom had such a start.", "Of 161 random states and tops on covered faces, a search twice as long from another seed found one lower by over 0.1 eV for 29 (18%), by 1.12 eV at most, and only a higher one for 25. It found one for 1 of the 2 that had none.", "In 14 random cases with no spin in the narrower cells, VASP's r²SCAN+rVV10 gave the saddles' heights over their two ends within 0.008 eV of this program's on average (1.0% of their mean size), and 0.04 eV at worst."], "search": "The learned potential PET-MAD relaxed 112 starts, and then 96 changes to the lowest. The starts brought the free molecule down onto the layer or into a hole in it, or took its poses from the clean face, so a lower form may lie behind a barrier. Some were set aside, as one of the slab's atoms left its site (25 starts); two spectators came within bonding distance (7 starts); it broke up (3 starts); a spectator rose out of contact with the slab (3 starts). Another learned potential relaxed the lowest again. DFT relaxed 5 of the proposed structures.", "reaction": "Al(C2H5)3(g) → Al(C2H5)3*", "its_energy_eV": {"covered": {"rev-vdW-DF2": -0.73, "r²SCAN+rVV10": -0.77, "optB88-vdW": -0.93, "RPBE": 0.28, "range": "1.21 eV, 179% of their mean size (0.20 eV without RPBE)", "signs": "differ, but only by RPBE's"}, "clean": {"rev-vdW-DF2": -1.15, "r²SCAN+rVV10": -1.34, "optB88-vdW": -1.14, "RPBE": 0.12}}, "rise_from_the_clean_face_eV": {"rev-vdW-DF2": 0.41, "r²SCAN+rVV10": 0.57, "optB88-vdW": 0.21, "RPBE": 0.16, "range": "0.41 eV, 121% of their mean size (0.36 eV without RPBE)", "signs": "agree"}, "in_rev-vdW-DF2": {"bonded": "it lies clear of the slab; Al to a spectator's I", "bonded_on_the_clean_face": "Al to 2 Al and 1 Ti; C to 1 Al (×2)", "bonds_to_the_slab_Å": "none, and the nearest contact is 3.78 Å", "own_bonds_Å": {"Al1–C2": 1.99, "C2–C5": 1.53, "Al1–C9": 1.98, "C9–C12": 1.54, "Al1–C16": 1.99, "C16–C19": 1.54}, "bader_charge_e": -0.06, "bader_charges_e": {"Al1": 2.21, "C2": -0.65, "C5": 0.03, "C9": -0.66, "C12": 0.04, "C16": -0.65, "C19": 0.03}, "work_function_eV": {"the_layer_alone": 4.96, "with_it": 5.17}, "wavenumbers_cm-1": "32 44 48 58 66 79 84 93 100 106 117 141 184 213 229 257 297 307 463 522 536 608 625 626 884 887 905 924 934 936 983 991 994 1166 1172 1174 1208 1212 1216 1353 1356 1363 1386 1391 1394 1441 1441 1444 1450 1451 1457 2884 2885 2886 2894 2902 2913 2916 2925 2931 2944 2949 2963 2964 2978 2980", "to_the_nearest_spectators_Å": ["Al1–I(l) 3.06", "H3–I(l) 3.09", "H21–I(l) 3.20"], "structure_Å": "Al1 0.00 0.00 4.95; C2 -1.20 -1.41 4.23; H3 -1.58 -1.09 3.25; H4 -2.10 -1.43 4.88; C5 -0.61 -2.83 4.14; H6 -0.28 -3.19 5.13; H7 0.28 -2.86 3.49; H8 -1.33 -3.57 3.75; C9 1.69 -0.54 5.84; H10 1.38 -1.05 6.78; H11 2.17 -1.34 5.24; C12 2.70 0.56 6.17; H13 2.25 1.36 6.78; H14 3.57 0.19 6.72; H15 3.09 1.04 5.25; C16 -0.82 1.77 5.33; H17 -0.03 2.55 5.40; H18 -1.23 1.70 6.35; C19 -1.92 2.23 4.36; H20 -2.40 3.17 4.68; H21 -1.51 2.41 3.35; H22 -2.72 1.48 4.26; I(l) 1.47 1.07 2.49; I(l) -1.29 -2.60 0.56; I(l) -2.04 0.88 0.59"}, "notes": ["Al(C2H5)3* is bound differently on the clean face (Al to 2 Al and 1 Ti; C to 1 Al (×2)), so the two faces' values are of unlike states."], "doubts": ["Some of these results are doubtful; see the notes after them."], "notes_on_the_results": {"doubts": ["Al(C2H5)3*, with the layer, moves an atom of the slab by about 1.39 Å, so it doesn't simply lie on the face as that was cut.", "In rev-vdW-DF2 2 of 5 starts of Al(C2H5)3* on the clean face didn't stay as they were. The lowest of those became Al(C2H5)* + 2 C2H5*, 0.29 eV below the given state, which may be short-lived.", "On PET-MAD 59 of 112 starts of Al(C2H5)3* on the clean face broke up, so it may split as it lands. Its state is only the lowest that stayed whole."]}, "run_times": ["a search for a fragment's layers with the learned potential PET-MAD (98 atoms): 3,513 s on 16 vCPUs (AMD EPYC).", "anneals by molecular dynamics, and relaxations with a learned potential, and not DFT (93 atoms): 128 s on one shared H100.", "relaxations with a learned potential, and not DFT, 2 runs (93 to 115 atoms): 2 to 3 s each on one shared H100.", "rev-vdW-DF2 relaxation of a slab in our DFT code, 9 runs (93 to 115 atoms): 62 to 414 s each on 16 vCPUs (AMD EPYC, Intel Xeon).", "rev-vdW-DF2 single point on a slab in our DFT code, with a search for lower electronic states, 7 runs (93 to 115 atoms): 27 to 698 s each on 16 vCPUs (AMD EPYC, Intel Xeon).", "a search for a fragment's poses with the learned potential PET-MAD (106 atoms): 2,260 s on 16 vCPUs (AMD EPYC).", "a search for a fragment's poses among spectators with the learned potential PET-MAD (115 atoms): 2,229 s on 16 vCPUs (AMD EPYC).", "r²SCAN+rVV10 single point on a slab in our DFT code, with a search for lower electronic states, 4 runs (93 to 115 atoms): 187 to 287 s each on 16 vCPUs (AMD EPYC, Intel Xeon).", "optB88-vdW single point on a slab in our DFT code, with a search for lower electronic states, 4 runs (93 to 115 atoms): 44 to 92 s each on 16 vCPUs (AMD EPYC, Intel Xeon).", "RPBE single point on a slab in our DFT code, with a search for lower electronic states, 4 runs (93 to 115 atoms): 47 to 154 s each on 16 vCPUs (AMD EPYC, Intel Xeon).", "rev-vdW-DF2 force constants of an adsorbate by finite differences in our DFT code, 4 runs (115 atoms): 743 to 1,502 s each on 16 vCPUs (AMD EPYC, Intel Xeon).", "rev-vdW-DF2 relaxation with a molecule's height held in our DFT code, with the learned potential PET-MAD choosing the steps, 2 runs (115 atoms): 151 to 376 s each on 16 vCPUs (AMD EPYC, Intel Xeon)."]}